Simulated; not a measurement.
{"formula": "Hf3CoNi2Al3", "space_group": "P-62m", "property": "electric field gradients and quadrupole couplings", "method": {"name": "r²SCAN", "program": "our DFT code", "known_error": "In our tests on 74 crystals, 83 quadrupole couplings of various elements lay typically 10% from the measured ones, and within 25% four times in five, though small ones can be far off."}, "notes": ["The gradients are for atoms at rest. Vzz is the tensor's principal value of largest size. A coupling is the size of eQVzz/h, for the isotope's tabulated quadrupole moment Q (Stone, IAEA, INDC(NDS)-0833, 2021).", "Spin–orbit coupling is left out, which can move the gradients at and beside Hf. In our tests it moved some heavy elements' by next to nothing, and Bi's in Bi₂Se₃ by over half.", "The gradient at Ni is less sure than the known error says. In our repeats of gradients over 0.3 × 10²¹ V/m² that passed our other checks, our DFT code's and VASP's sizes differed by over a quarter at 17 of 48 sites of Ni and 12 of 44 of Ir, against 4% of all others.", "The remaining notes are on the crystal's structure and ground state.", "r²SCAN puts the magnetic metals Cr, Fe and Co too low in energy beside many of their compounds, so one that has been made can seem unstable, most of all where that element is among its competing phases."], "caution": "Some of these results are doubtful; see the notes after them.", "structure": {"cell": {"a": 6.767, "c": 3.488}, "sites": [["Hf", "3f", 0.4091, 0, 0], ["Co", "1a", 0, 0, 0], ["Ni", "2d", "1/3", "2/3", 0.5], ["Al", "3g", 0.7519, 0, 0.5]], "relaxed_in": "r²SCAN", "starting_structure": "a calculated one from the Open Quantum Materials Database"}, "values": {"sites": {"Hf": {"Vzz_1e21_V_per_m2": 8.35, "asymmetry": 0.49, "isotope": "177Hf", "quadrupole_coupling_size_MHz": 680, "highest_NQR_line_MHz": 142}, "Co": {"Vzz_1e21_V_per_m2": 2.0, "asymmetry": 0.0, "isotope": "59Co", "quadrupole_coupling_size_MHz": 20.3, "highest_NQR_line_MHz": 4.34}, "Ni": {"Vzz_1e21_V_per_m2": 5.87, "asymmetry": 0.0, "isotope": "61Ni", "quadrupole_coupling_size_MHz": 23.0, "highest_NQR_line_MHz": 11.5}, "Al": {"Vzz_1e21_V_per_m2": 0.36, "asymmetry": 0.12, "Vzz_axis": "along c", "isotope": "27Al", "quadrupole_coupling_size_MHz": 1.28, "highest_NQR_line_MHz": 0.383}}}, "ground_state": {"method": "r²SCAN", "program": "our DFT code", "energy_above_hull_meV_per_atom": 23, "magnetic_order": "none"}, "notes_on_the_results": {"notes": ["By Löwdin's projections, Al's p orbital along the axis of Vzz holds 0.83 electrons, and the two across it 0.87 each on average. These counts move charge from anions to cations, so they compare only between sites with like neighbours, and to about 0.03 electron. In our tests an imbalance of under 0.2 electron followed the gradient poorly.", "At Hf, Co and Ni, a coarser mesh of k-points may change the gradient by up to a quarter, or by 0.04 × 10²¹ V/m² where it is small."]}, "run_times": {"this_property": ["Our DFT code, r²SCAN single point with electric field gradients (9 atoms, 3,312 k-points): 33 s on 16 vCPUs (AMD EPYC).", "Our DFT code, r²SCAN single point with electric field gradients (9 atoms, 1,800 k-points): 80 s on 4 vCPUs (AMD EPYC).", "Our DFT code, r²SCAN single point (9 atoms, 896 k-points): 59 s on 4 vCPUs (AMD EPYC).", "Together these used 18 vCPU-minutes."]}}